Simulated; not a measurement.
{"formula": "MnSnSe3", "space_group": "P2_1/m", "property": "Mössbauer parameters", "of": {"nucleus": "119Sn"}, "method": {"name": "r²SCAN+rVV10", "program": "dft", "known_error": "In our tests its isomer shifts missed 27 measured ones by 0.12 mm/s on average, and its splittings were typically a quarter off, and too large for tin(II)."}, "notes": ["The parameters are for atoms at rest. Velocities are for the γ ray of 23.87 keV. The splitting has the sign of eQVzz, for the excited level's tabulated quadrupole moment Q of −132 mb (Stone, IAEA, INDC(NDS)-0833, 2021).", "The hyperfine field rests on the calculated magnetic order, leaves out its orbital and dipolar parts, and isn't given as a value. At Sb in Pd₂MnSb it was 15% too large (Phys. Rev. C 13, OSTI 7362589).", "The isomer shift is against CaSnO₃ or SnO₂, from the density at the nucleus by a straight line that is fitted to the measured shifts of 27 sites. How well it ranks similar crystals hasn't been tested.", "Spin–orbit coupling is left out, which can move the gradients at and beside Sn. In our tests it moved some heavy elements' by next to nothing, and Bi's in Bi₂Se₃ by over half.", "The gradients are those of the magnetic state, whose order, uneven filling of the orbitals or slight distortion can give a site a gradient or an asymmetry that the structure's symmetry forbids.", "Where the asymmetry is near 1, the signs and Vzz's axis say little.", "The remaining notes are on the crystal's structure and ground state.", "Without a U, r²SCAN+rVV10 can turn an insulating sulfide or selenide with moments into a metal, as r²SCAN did GaV₄S₈ in our tests, though most such metals had no gap in HSE06 either.", "r²SCAN+rVV10 can give a metal moments that are too large, or that the real one lacks, and can choose the wrong order."], "structure": {"cell": {"a": 6.655, "b": 3.821, "c": 9.356, "beta": 90.6}, "sites": [["Mn", "2e", 0.0782, 0.25, 0.3199], ["Sn", "2e", 0.4214, 0.25, 0.698], ["Se", "2e", 0.075, 0.25, 0.8261], ["Se", "2e", 0.3899, 0.25, 0.1585], ["Se", "2e", 0.7633, 0.25, 0.5048]], "relaxed_in": "r²SCAN+rVV10", "starting_structure": "a calculated one from the Alexandria database"}, "values": {"sites": {"Sn": {"isomer_shift_mm_per_s": 2.09, "quadrupole_splitting_mm_per_s": 0.33, "Vzz_1e21_V_per_m2": -3.58, "asymmetry": 0.89, "Vzz_axis": "at 16° to its shortest bond (to Se)", "contact_hyperfine_field_T": null}}}, "ground_state": {"method": "r²SCAN+rVV10", "program": "dft", "energy_above_hull_meV_per_atom": 52, "magnetic_order": "antiferromagnetic"}, "notes_on_the_results": {"notes": ["At Sn the calculation gives a contact hyperfine field of size 12.2 T.", "By Löwdin's projections, Sn's valence shell holds 1.44 s and 2.02 p electrons, of which the p orbital along the axis of Vzz holds 0.68 electrons, and the two across it 0.67 each on average. These counts move charge from anions to cations, so they compare only between sites with like neighbours, and to about 0.03 electron. In our tests an imbalance of under 0.2 electron followed the gradient poorly. In a few test crystals an s electron was worth about +3.6 mm/s of shift, and a p electron −0.4."]}, "run_times": {"this_property": ["r²SCAN+rVV10 single point with electric field gradients, 2 runs (20 atoms, spin-polarised): 63 s (192 k-points) and 2.2 min (420 k-points) on 16 vCPUs (AMD EPYC).", "r²SCAN+rVV10 single point (20 atoms, 192 k-points, spin-polarised): 89 s on 16 vCPUs (AMD EPYC).", "Together these used 75 vCPU-minutes."]}}